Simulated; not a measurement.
{"formula": "Ba2InNbO6", "space_group": "Fm-3m", "property": "point defect", "of": {"defect": "W on Nb's site"}, "method": {"name": "HSE06 supercell at one k-point, with the atoms held where r²SCAN left them after a search in PBEsol, and corrected for its size", "program": "VASP 6.6.1, with our DFT code for the band gap and the permittivities, and pydefect 0.10.1 for the correction", "known_error": "Twenty donors' levels were 0.13 eV from measured ones on average, but the eight deeper than 0.1 eV were 0.3 off and the worst 1.2."}, "notes": ["VASP then ran HSE06 on four of the defect's structures and on the perfect cell, with the atoms held. Those are the states that were stable in r²SCAN or might become so, with any other spin that lay lowest in PBEsol but that neither of the two could hold, and the hybrid hasn't tested any other charge. The valence-band top is the perfect cell's highest level, moved by r²SCAN's step from its k-point to the true top, and the gap of 5.1 eV is HSE06's by our DFT code.", "Each charge's spin was chosen at a k-point that splits degenerate levels, and in PBEsol unless another came close there, so a higher one may be the true one. Only the nearest neighbours are listed, so longer bonds may be left out.", "The remaining notes are on the crystal's structure and ground state.", "In a wide-gap oxide of Ti, V, Nb, Ta, Mo or W, the gap in r²SCAN is typically 0 to 15% below the measured edge of absorption, by our tests."], "caution": "Some of these results are doubtful; see the notes after them.", "values": {"host_band_gap_eV": 5.12, "stable_charges": [1, 0, -1], "further_charges_may_be_stable": true, "transition_levels": [{"charges": "+1/0", "above_valence_band_eV": 3.82, "below_conduction_band_eV": 1.3}, {"charges": "0/-1", "above_valence_band_eV": 4.41, "below_conduction_band_eV": 0.71}]}, "structure": {"cell": {"a": 8.307}, "sites": [["Ba", "8c", 0.25, 0.25, 0.25], ["In", "4a", 0, 0, 0], ["Nb", "4b", 0.5, 0.5, 0.5], ["O", "24e", 0.2603, 0, 0]], "relaxed_in": "r²SCAN", "starting_structure": "a calculated one from the Materials Project"}, "ground_state": {"method": "r²SCAN", "program": "our DFT code", "energy_above_hull_meV_per_atom": 0, "magnetic_order": "none"}, "notes_on_the_results": {"notes": ["Charges from +1 to −3 were calculated, in a supercell of 60 atoms whose images lie 10.2 Å apart. There, at one mean-value k-point, away from Γ, VASP relaxed 20 defect structures with PBEsol, and then, with r²SCAN, the best at each charge that the defect held. A relaxation stops, often at its first step in the second functional, once it is predicted to gain under 4 meV more in the first or 8 meV in the second, and that gain is counted. One that runs out of steps may have up to 50 meV left. The size correction (after Kumagai and Oba) uses a static permittivity of 29.", "As the Fermi level rises through the gap, the defect's charge goes from +1 to 0, then −1. (+1/0) lies 3.82 eV above the valence-band top and 1.30 eV below the conduction-band bottom. (0/−1) lies 4.41 eV above the valence-band top and 0.71 eV below the conduction-band bottom.", "Counting from the valence-band top, the study from r²SCAN's energies, in the same gap, has (+1/0) at 4.03 eV; (0/−1) at 4.52 eV.", "At a charge of +1, it has 6 O at 1.93 Å, where Nb had 6 O at 1.99 Å. At a charge of 0, with one unpaired electron and 82% of the atoms' spin on one W, it has 6 O at 1.94 to 2.00 Å, where Nb had 6 O at 1.99 Å. At a charge of −1, with two unpaired electrons and 88% of the atoms' spin on one W, it has 6 O at 2.02 Å, where Nb had 6 O at 1.99 Å.", "Where W has a partly filled d or f shell, its levels are less sure, since its structures and spins come from semilocal functionals, and a hybrid too can misplace such a shell. At a charge of −3 a state with four unpaired electrons lay lowest in PBEsol, but had some of its charge in a band. So the one that was kept, with no unpaired electrons, may be an excited state, and that charge more stable than it seems.", "These further numbers aren't settled. A state at a charge of −3 isn't counted, since a carrier is held only weakly or loosely, and a distortion that wasn't calculated might trap it. If it is counted, then by HSE06's own states, at +1, 0, −1 and −3, (−1/−3) lies 0.42 eV below the conduction-band bottom. The energy of so spread an electron depends on the cell. At its one k-point, the perfect crystal's lowest empty level lies 0.00 eV above the conduction-band bottom, and the electron gains up to 0.15 eV by exchange with itself.", "In the study in r²SCAN, the last electron at a charge of −1 is bound hardly more deeply, if at all, than one that traps itself in the perfect crystal, which gains 0.55 eV with its self-interaction avoided. So it may belong or pass to the host, and that charge may not be stable. In such a compound of Nb, HSE06's gap may be too wide as well as too narrow, and the levels' depths err with it."]}, "run_times": {"this_property": ["Our DFT code, r²SCAN single point (10 atoms, 4×4×4 k-mesh): 7 s on 4 vCPUs (AMD EPYC).", "Our DFT code, HSE06 single point (10 atoms, 4×4×4 k-mesh): 28 s on 16 vCPUs (AMD EPYC).", "Our DFT code, r²SCAN single point with band energies (10 atoms, 5×5×5 k-mesh, bands at 4 k-points): 13 s on 4 vCPUs (AMD EPYC).", "Our DFT code, r²SCAN DFPT Γ-point phonons, permittivity and Born charges with their ground state (10 atoms, 4×4×4 k-mesh, further k-points of its own for the field's response): 39 s on 4 vCPUs (AMD EPYC).", "pydefect, finite-size charge corrections, 26 runs: 1 to 3 s each on 4 vCPUs (AMD EPYC), summing to 53 s.", "Its runs, timed or not, include those on the perfect crystal, and the semilocal search for the defect's structures."]}}